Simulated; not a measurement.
{"formula": "Cs2PbBr3F", "space_group": "Immm", "property": "orbital make-up of the electronic states", "method": {"name": "r²SCAN+rVV10, with Löwdin's projections of the states", "program": "our DFT code", "known_error": "In our tests on 61 crystals, our DFT code and VASP agreed within 0.05 eV on a centre and 1 point on a share nine times in ten, but another choice of orbitals often changes a share by 10 to 60% of itself, and typically moves a centre by 0.1 eV, or by 0.3 for an early metal's d and 0.7 for a metal's p."}, "notes": ["Our DFT code projects the states on free atoms' orbitals, made orthogonal by Löwdin's method, and our own script averages over energy, so counts and shares are approximate.", "A shell's centre is the mean energy of the middle 80% of its filled states, over all its element's atoms, and its marks are the means around their 10% and 90% points. Its count includes its share of the bonds, so a formally empty shell has one too.", "What a shell has below the lowest energy that is counted, as in the 2s bands of N, O and F, is left out, so its count can be short.", "Energies are from the valence-band top, and states are counted down to −12 eV, or −17 for Cs 5p and Pb 6s. A shell may have gaps between its marks, so its centre is a mean and needn't be a level. Weight in a distant band can pull a mark far out, and the centre too.", "The shares of the highest filled and the lowest empty state are means over any states that are degenerate with them. Those within 0.3 eV can differ, since a flatter band nearby can outweigh that state.", "The rest of the states lies in shells that aren't named, such as most elements' outer s, or in no orbital, as between the atoms. Most metals' empty p shells aren't projected on, so their neighbours' counts and shares take in part of that weight.", "The empty d shell of Cs isn't projected on, so the other atoms' shares take in part of that weight.", "These states are calculated without spin–orbit coupling, which would split Br 4p, Cs 5p and Pb 6p.", "The remaining notes are on the crystal's structure and ground state.", "Without spin–orbit coupling, the gap in r²SCAN+rVV10 of a halide of Tl or Pb is typically about 10% too narrow.", "With spin–orbit coupling a gap in r²SCAN+rVV10 is usually too narrow, so it needn't be nearer the real one than the gap without."], "structure": {"cell": {"a": 4.744, "b": 5.906, "c": 18.714}, "sites": [["Cs", "4i", 0, 0, 0.3539], ["Pb", "2a", 0, 0, 0], ["Br", "2d", 0.5, 0, 0.5], ["Br", "4i", 0, 0, 0.1636], ["F", "2b", 0, 0.5, 0.5]], "relaxed_in": "r²SCAN+rVV10", "starting_structure": "a calculated one from the Alexandria database"}, "values": {"filled_shells": {"Cs 5p": {"electrons_per_atom": 6.0, "centre_eV": -7.84, "lower_mark_eV": -8.0, "upper_mark_eV": -7.7}, "Pb 6s": {"electrons_per_atom": 1.9, "centre_eV": -6.32, "lower_mark_eV": -8.2, "upper_mark_eV": -0.9}, "Pb 6p": {"electrons_per_atom": 1.0, "centre_eV": -3.39, "lower_mark_eV": -4.8, "upper_mark_eV": -2.0}, "Br 4p": {"electrons_per_atom": 5.6, "centre_eV": -2.08, "lower_mark_eV": -3.3, "upper_mark_eV": -1.4}, "F 2p": {"electrons_per_atom": 5.7, "centre_eV": -3.38, "lower_mark_eV": -4.9, "upper_mark_eV": -2.4}}, "shares_within_0.3_eV_of_the_valence_band_top_percent": {"Br 4p": 47, "Pb 6s": 30, "F 2p": 19, "Pb 6p": 2, "the rest": 2}, "shares_within_0.3_eV_of_the_conduction_band_bottom_percent": {"Pb 6p": 82, "Br 4p": 3, "F 2p": 1, "the rest": 13}, "shares_of_the_highest_filled_state_percent": {"Br 4p": 46, "Pb 6s": 32, "F 2p": 21, "the rest": 1}, "shares_of_the_lowest_empty_state_percent": {"Pb 6p": 83, "Br 4p": 2, "the rest": 15}}, "ground_state": {"method": "r²SCAN+rVV10", "program": "our DFT code", "energy_above_hull_meV_per_atom": 63, "magnetic_order": "none"}, "notes_on_the_results": {"notes": ["The highest energy at which Cs 5p holds most of the states is −7.71 eV, with no empty range between that and the next filled states."]}, "run_times": {"this_property": ["Our DFT code, r²SCAN+rVV10 single point with density of states (7 atoms, 6×6×6 k-mesh, 12×12×12 k-mesh for the density of states): 20 s on 16 vCPUs (Intel Xeon)."]}}